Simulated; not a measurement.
{"formula": "Al2Mo3O12", "space_group": "Pbcn", "property": "point defect", "of": {"defect": "F on O's site", "site": ["O", "8d", 0.2439, 0.1802, 0.4929]}, "method": {"name": "HSE06 supercell at one k-point, with the atoms held where r²SCAN left them after a search in PBEsol, and corrected for its size", "program": "VASP 6.6.1, with our DFT code for the band gap and the permittivities, and pydefect 0.10.1 for the correction", "known_error": "Twenty donors' levels were 0.13 eV from measured ones on average, but the eight deeper than 0.1 eV were 0.3 off and the worst 1.2."}, "notes": ["Only the nearest neighbours are listed, so longer bonds may be left out.", "In such a compound of Mo, HSE06's gap may be too wide as well as too narrow, and the levels' depths err with it.", "The remaining notes are on the crystal's structure and ground state.", "In a wide-gap oxide of Ti, V, Nb, Ta, Mo or W, the gap in r²SCAN is typically 0 to 15% below the measured edge of absorption, by our tests."], "caution": "Some of these results are doubtful; see the notes after them.", "values": {"host_band_gap_eV": 5.28, "stable_charges": [1, 0], "transition_levels": [{"charges": "+1/0", "above_valence_band_eV": 3.59, "below_conduction_band_eV": 1.69}]}, "structure": {"cell": {"a": 12.541, "b": 9.048, "c": 9.13}, "sites": [["Al", "8d", 0.1195, 0.2502, 0.0356], ["Mo", "4c", 0, 0.5242, 0.25], ["Mo", "8d", 0.1452, 0.1019, 0.3799], ["O", "8d", 0.0208, 0.1796, 0.4239], ["O", "8d", 0.0628, 0.3652, 0.8825], ["O", "8d", 0.0965, 0.4102, 0.1667], ["O", "8d", 0.1401, 0.0906, 0.9069], ["O", "8d", 0.1722, 0.1365, 0.1935], ["O", "8d", 0.2439, 0.1802, 0.4929]], "relaxed_in": "r²SCAN", "starting_structure": "a calculated one from the Materials Project"}, "ground_state": {"method": "r²SCAN", "program": "our DFT code", "energy_above_hull_meV_per_atom": 0, "magnetic_order": "none"}, "notes_on_the_results": {"notes": ["Charges from +1 to −1 were calculated, in a supercell of 68 atoms whose images lie 9.0 Å apart. There, at one mean-value k-point, away from Γ, VASP relaxed twelve defect structures with PBEsol, and then, with r²SCAN, the best at each charge that the defect held. A relaxation stops, often at its first step in the second functional, once it is predicted to gain under 4 meV more in the first or 8 meV in the second, and that gain is counted. One that runs out of steps may have up to 50 meV left. The size correction (after Kumagai and Oba) uses a static permittivity of 6.3 to 6.7 by axis. Of three sites it is on the one that is lowest at a charge of +1, by 0.00 and 0.15 eV in PBEsol. Its other charges were started only there, and on another site its levels may differ. Of the six sites that O has, only three were calculated.", "VASP then ran HSE06 on three of the defect's structures and on the perfect cell, with the atoms held. Those are the states that were stable in r²SCAN or might become so, and the hybrid hasn't tested any other charge. The valence-band top is the perfect cell's highest level, moved by r²SCAN's step from its k-point to the true top, and the gap of 5.3 eV is HSE06's by our DFT code.", "As the Fermi level rises through the gap, the defect's charge goes from +1 to 0. (+1/0) lies 3.59 eV above the valence-band top and 1.69 eV below the conduction-band bottom. No negative state was found to be stable in the gap (though the crossing (0/−1) lies only 0.15 eV inside the conduction band).", "Counting from the valence-band top, the study from r²SCAN's energies, in the same gap, has (+1/0) at 3.67 eV; (0/−1) at 5.17 eV.", "At a charge of +1, it has 1 Mo at 1.90 Å and 1 Al at 1.99 Å, where O had 1 Mo at 1.76 Å and 1 Al at 1.87 Å. At a charge of 0, with one unpaired electron and 87% of the atoms' spin on one Mo, it has 1 Al at 1.88 Å and 1 Mo at 2.01 Å, where O had 1 Mo at 1.76 Å and 1 Al at 1.87 Å, and lies 0.4 Å off the site.", "At a charge of −1, HSE06 leaves a force of 1.0 eV/Å, net of any in the perfect cell, on an atom of a localised state that misses being stable by 0.15 eV, so that state might gain up to some tenths of an eV by relaxing."]}, "run_times": {"this_property": ["Our DFT code, r²SCAN single point (68 atoms, 8 k-points): 30 s on 4 vCPUs (Intel Xeon).", "Our DFT code, HSE06 single point with band energies (68 atoms, 4 k-points, bands at 2 k-points): 4.0 min on 32 vCPUs (AMD EPYC).", "Our DFT code, r²SCAN single point with band energies (68 atoms, 24 k-points, bands at 4 k-points): 24 s on 16 vCPUs (AMD EPYC).", "Our DFT code, r²SCAN DFPT Γ-point phonons, permittivity and Born charges with their ground state (68 atoms, 8 k-points, further k-points of its own for the field's response): 5.5 min on 16 vCPUs (AMD EPYC).", "pydefect, finite-size charge corrections, 13 runs: 2 to 6 s each on 4 vCPUs (Intel Xeon), summing to 36 s.", "Its runs, timed or not, include those on the perfect crystal, and the semilocal search for the defect's structures."]}}